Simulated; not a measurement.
{"formula": "BaSrMg2F8", "space_group": "I-4", "property": "orbital make-up of the electronic states", "method": {"name": "r²SCAN, with Löwdin's projections of the states", "program": "our DFT code", "known_error": "In our tests on 61 crystals, our DFT code and VASP agreed within 0.05 eV on a centre and 1 point on a share nine times in ten, but another choice of orbitals often changes a share by 10 to 60% of itself, and typically moves a centre by 0.1 eV, or by 0.3 for an early metal's d and 0.7 for a metal's p."}, "notes": ["Our DFT code projects the states on free atoms' orbitals, made orthogonal by Löwdin's method, and our own script averages over energy, so counts and shares are approximate.", "A shell's centre is the mean energy of the middle 80% of its filled states, over all its element's atoms, and its marks are the means around their 10% and 90% points. Its count includes its share of the bonds, so a formally empty shell has one too.", "What a shell has below the lowest energy that is counted, as in the 2s bands of N, O and F, is left out, so its count can be short.", "Energies are from the valence-band top, and states are counted down to −12 eV, or −17 for Ba 5p. A shell may have gaps between its marks, so its centre is a mean and needn't be a level. Weight in a distant band can pull a mark far out, and the centre too.", "The shares of the highest filled and the lowest empty state are means over any states that are degenerate with them. Those within 0.3 eV can differ, since a flatter band nearby can outweigh that state.", "The empty d shells of Ba and Sr are projected on for the shares, and not for the counts.", "The d shells of Ba and Sr are wide enough to take in part of the neighbours' states, so their weight in the filled states can be too high.", "These states are calculated without spin–orbit coupling, which would split Ba 5p.", "The remaining notes are on the crystal's structure and ground state.", "The gap of a halide in r²SCAN is typically 25 to 35% too narrow, by our tests."], "caution": "Some of these results are doubtful; see the notes after them.", "values": {"filled_shells": {"Ba 5p": {"electrons_per_atom": 5.9, "centre_eV": -7.8, "lower_mark_eV": -7.8, "upper_mark_eV": -5.9}, "F 2p": {"electrons_per_atom": 5.8, "centre_eV": -0.93, "lower_mark_eV": -1.9, "upper_mark_eV": -0.2}}, "shares_within_0.3_eV_of_the_valence_band_top_percent": {"F 2p": 97, "the rest": 2}, "shares_within_0.3_eV_of_the_conduction_band_bottom_percent": {"F 2p": 2, "Ba 5d": 1, "the rest": 97}, "shares_of_the_highest_filled_state_percent": {"F 2p": 97, "the rest": 3}, "shares_of_the_lowest_empty_state_percent": {"F 2p": 1, "Ba 5d": 1, "the rest": 99}}, "structure": {"cell": {"a": 5.538, "c": 11.938}, "sites": [["Ba", "2a", 0, 0, 0], ["Sr", "2c", 0, 0.5, 0.25], ["Mg", "2b", 0, 0, 0.5], ["Mg", "2d", 0, 0.5, 0.75], ["F", "8g", 0.1442, 0.2478, 0.4137], ["F", "8g", 0.1668, 0.744, 0.8289]], "relaxed_in": "r²SCAN", "starting_structure": "a calculated one from the Alexandria database"}, "ground_state": {"method": "r²SCAN", "program": "our DFT code", "energy_above_hull_meV_per_atom": 88, "magnetic_order": "none"}, "notes_on_the_results": {"notes": ["The highest energy at which Ba 5p holds most of the states is −7.76 eV, and the next band begins 5.40 eV above that.", "The rest of the states lies in shells that aren't named, such as most elements' outer s, or in no orbital, as between the atoms. At the conduction-band bottom it is so large that the named shells are a poor description. Most metals' empty p shells aren't projected on, so their neighbours' counts and shares take in part of that weight."]}, "run_times": {"this_property": ["Our DFT code, r²SCAN single point with density of states, 2 runs (12 atoms, 5×5×5 k-mesh, 11×11×11 k-mesh for the density of states): 24 to 25 s each on 16 vCPUs (AMD EPYC).", "Of these, the runs added for the analysis of the shells (methods run: r²SCAN) used 6.7 vCPU-minutes.", "Of these, the runs added for the analysis of the band edges (methods run: r²SCAN) used 6.4 vCPU-minutes.", "A calculation may also rest on runs that weren't added for it."]}}